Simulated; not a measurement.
{"formula": "Sc5MgIr4", "space_group": "P4/mmm", "property": "plasma frequency and Fermi velocity", "method": {"name": "r²SCAN", "program": "The DFT code and BoltzTraP2 26.3.1", "known_error": "In our tests on 28 metals, its plasma frequencies missed the measured ones by 13% in the median and were mostly too high, most of all in the magnets Fe and FeSn, at 1.7 and 2.6 times the measured."}, "notes": ["BoltzTraP2 interpolated the bands from 5115 irreducible k-points. The sums over the Fermi surface are at 300 K, without spin–orbit coupling. The plasma frequency is Drude's, unscreened. All electrons are taken to have one mean free path λ, which isn't calculated. Correlations that make electrons heavier are left out."], "caution": "The crystal's structure or ground state is in some doubt; see the notes after the results.", "structure": {"cell": {"a": 3.215, "c": 17.286}, "sites": [["Sc", "1a", 0, 0, 0], ["Sc", "2g", 0, 0, 0.1866], ["Sc", "2g", 0, 0, 0.3722], ["Mg", "1d", 0.5, 0.5, 0.5], ["Ir", "2h", 0.5, 0.5, 0.0938], ["Ir", "2h", 0.5, 0.5, 0.2833]], "relaxed_in": "r²SCAN", "starting_structure": "a calculated one from the Alexandria database"}, "values": {"plasma_frequency_eV": 3.24, "rms_fermi_velocity_1e5_m_per_s": 4.4, "resistivity_times_mean_free_path_1e-16_ohm_m2": 22.7, "lowest_plasma_frequency_eV": 3.18, "highest_plasma_frequency_eV": 3.36, "resistivity_times_mean_free_path_along_best_axis_1e-16_ohm_m2": 22.7, "resistivity_times_mean_free_path_along_worst_axis_1e-16_ohm_m2": 22.7}, "ground_state": {"method": "r²SCAN", "program": "dft", "energy_above_hull_meV_per_atom": 31, "magnetic_order": "none"}, "notes_on_the_results": {"notes": ["The plasma frequency is 3.18 eV in the ab plane and 3.36 along c, with a root mean square of 3.24. On their own k-mesh, these sums have 0.37 states per eV and atom at the Fermi level.", "The remaining notes are on the crystal's structure and ground state.", "Started from a learned potential's guess instead, DFT relaxes the crystal into another form, with space group P4/mmm and 18.31 Å³ per atom, which is 6 meV per atom lower, and which the energy above the hull doesn't count."]}, "run_times": {"this_property": ["r²SCAN single point with band energies (10 atoms, 288 k-points, bands at 56 k-points): 30 s on 4 vCPUs (Intel Xeon).", "r²SCAN single point with band energies, 15 runs (10 atoms, 288 k-points): from 12 s (bands at 320 k-points) to 50 s (bands at 1,023 k-points) on 16 vCPUs, summing to 5.7 min.", "BoltzTraP2, band interpolation and Boltzmann transport, 5 runs (10 atoms, 14 bands): from 10 s (132 irreducible k-points) to 34 s (1,936 irreducible k-points) on 4 vCPUs (Intel Xeon), summing to 91 s.", "BoltzTraP2, band interpolation and Boltzmann transport (10 atoms, 14 bands, 5,115 irreducible k-points): 2.1 min on 32 vCPUs (AMD EPYC).", "Together these used 2.8 vCPU-hours."]}}